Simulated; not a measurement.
{"formula": "Cs3PO3F2", "space_group": "Fmm2", "property": "band gap", "method": {"name": "HSE06, without phonons or spin–orbit coupling, but for the values that name the coupling", "program": "dft"}, "structure": {"cell": {"a": 11.478, "b": 12.038, "c": 11.263}, "sites": [["Cs", "4a", 0, 0, 0], ["Cs", "4a", 0, 0, 0.3711], ["Cs", "8b", 0.25, 0.25, 0.4356], ["Cs", "8d", 0.1933, 0, 0.6772], ["P", "8c", 0, 0.2444, 0.1713], ["O", "8c", 0, 0.1707, 0.5725], ["O", "16e", 0.1108, 0.1778, 0.1842], ["F", "8c", 0, 0.1763, 0.7923], ["F", "8d", 0.2417, 0, 0.9285]], "relaxed_in": "r²SCAN", "starting_structure": "a guess, made by putting other elements into another crystal's structure, and relaxing or resizing it with learned potentials"}, "values": {"band_gap_eV": 6.27, "gap_type": "direct", "valence_top_at": "Γ", "conduction_bottom_at": "Γ", "least_direct_gap_eV": 6.27, "band_gap_with_spin_orbit_eV": 6.27}, "ground_state": {"method": "r²SCAN", "program": "dft", "energy_above_hull_meV_per_atom": 1, "band_gap_eV": 5.32, "magnetic_order": "none"}, "notes_on_the_results": {"notes": ["Spin–orbit coupling doesn't change the gap in r²SCAN on this structure, and so is taken not to change HSE06's."], "on_the_method": {"known_error": "In our tests on 19 crystals other than halides to which it gave over 6 eV, HSE06 missed the measured gap, mostly an edge of absorption, by 0.65 eV on average, and was usually too narrow."}}, "run_times": {"this_property": ["HSE06 single point with band energies (18 atoms, 16 k-points, bands at 1 k-point): 13 s on 16 vCPUs (Intel Xeon).", "r²SCAN+SOC single point with band energies (18 atoms, 3×3×3 k-mesh, with a search for the band edges over many further k-points): 1.7 min on 16 vCPUs (Intel Xeon).", "Together these used 31 vCPU-minutes.", "Of these, the runs added for a study of the band edges with spin–orbit coupling (methods run: r²SCAN+SOC) used 27 vCPU-minutes.", "A calculation may also rest on runs that weren't added for it."]}}